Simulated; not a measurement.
{"formula": "LaNiCu2Al4", "space_group": "R-3m", "property": "plasma frequency and Fermi velocity", "method": {"name": "r²SCAN", "program": "The DFT code and BoltzTraP2 26.3.1", "known_error": "In our tests on 28 metals, its plasma frequencies missed the measured ones by 13% in the median and were mostly too high, most of all in the magnets Fe and FeSn, at 1.7 and 2.6 times the measured."}, "notes": ["BoltzTraP2 interpolated the bands from 512 irreducible k-points. The sums over the Fermi surface are at 300 K, without spin–orbit coupling. The plasma frequency is Drude's, unscreened. All electrons are taken to have one mean free path λ, which isn't calculated. Correlations that make electrons heavier are left out."], "values": {"plasma_frequency_eV": 4.94, "rms_fermi_velocity_1e5_m_per_s": 6.59, "resistivity_times_mean_free_path_1e-16_ohm_m2": 13.7, "lowest_plasma_frequency_eV": 2.95, "highest_plasma_frequency_eV": 5.68, "resistivity_times_mean_free_path_along_best_axis_1e-16_ohm_m2": 10.7, "resistivity_times_mean_free_path_along_worst_axis_1e-16_ohm_m2": 32.1}, "structure": {"cell": {"a": 4.129, "c": 27.255}, "sites": [["La", "3a", 0, 0, 0], ["Ni", "3b", 0, 0, 0.5], ["Cu", "6c", 0, 0, 0.2312], ["Al", "6c", 0, 0, 0.1355], ["Al", "6c", 0, 0, 0.4112]], "relaxed_in": "r²SCAN", "starting_structure": "a calculated one from the Alexandria database"}, "ground_state": {"method": "r²SCAN", "program": "dft", "energy_above_hull_meV_per_atom": 101, "magnetic_order": "none"}, "notes_on_the_results": {"notes": ["The plasma frequency is 5.68 eV in the ab plane and 2.95 along c, with a root mean square of 4.94. On their own k-mesh, these sums have 0.36 states per eV and atom at the Fermi level.", "The resistivity times λ is 10.7 × 10⁻¹⁶ Ω m² in the ab plane and 32.1 along c, with a harmonic mean of 13.7."]}, "run_times": {"this_property": ["r²SCAN single point with band energies (8 atoms, 432 k-points, bands at 80 k-points): 14 s on 4 vCPUs (Intel Xeon).", "r²SCAN single point with band energies, 4 runs (8 atoms, 432 k-points): from 7 s (bands at 320 k-points) to 10 s (bands at 512 k-points) on 16 vCPUs, summing to 34 s.", "BoltzTraP2, band interpolation and Boltzmann transport, 3 runs (8 atoms, 6 bands): from 8 s (80 irreducible k-points) to 9 s (512 irreducible k-points) on 4 vCPUs (AMD EPYC), summing to 25 s.", "Together these used 12 vCPU-minutes."]}}